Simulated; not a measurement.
{"formula": "CaGe2O5", "space_group": "P-1", "property": "point defect", "of": {"defect": "Li on Ca's site"}, "method": {"name": "r²SCAN supercell at one k-point, searched from several starting structures in PBEsol, corrected for its size, and set against HSE06's band edges", "program": "VASP 6.6.1, with our DFT code for the band edges and the permittivity, and pydefect 0.10.1 for the correction", "known_error": "Twenty-four acceptors' levels were 0.26 eV from measured ones on average, and mostly too deep, and localised holes were up to 0.8 eV too deep; formation energies were 0.5 eV off for Schottky and Frenkel pairs, nearly all in halides, and a like calculation of neutral oxygen vacancies was 0.8 eV off."}, "notes": ["Charges from +1 to −1 were calculated, in a supercell of 80 atoms whose images lie 9.9 Å apart. There, at one mean-value k-point, away from Γ, VASP relaxed nine defect structures with PBEsol, and then, with r²SCAN, the best at each charge that the defect held. A relaxation stops, often at its first step in the second functional, once it is predicted to gain under 4 meV more in the first or 8 meV in the second, and that gain is counted. One that runs out of steps may have up to 50 meV left. The size correction (after Kumagai and Oba) uses a static permittivity of 10.7 to 12.1 by axis.", "The remaining notes are on the crystal's structure and ground state.", "The gap in r²SCAN is typically 20 to 30% too narrow, by our tests."], "caution": "Some of these results are doubtful; see the notes after them.", "structure": {"cell": {"a": 5.424, "b": 5.536, "c": 6.882, "alpha": 105.19, "beta": 101.96, "gamma": 106.73}, "sites": [["Ca", "2i", 0.3387, 0.6807, 0.2308], ["Ge", "1a", 0, 0, 0], ["Ge", "1b", 0, 0, 0.5], ["Ge", "2i", 0.3113, 0.6807, 0.7421], ["O", "2i", 0.068, 0.9299, 0.2459], ["O", "2i", 0.0787, 0.6851, 0.8849], ["O", "2i", 0.2597, 0.3571, 0.5812], ["O", "2i", 0.3, 0.8867, 0.589], ["O", "2i", 0.3777, 0.2346, 0.0656]], "relaxed_in": "r²SCAN", "starting_structure": "a measured one from the Crystallography Open Database"}, "values": {"host_band_gap_eV": 4.62, "stable_charges": [0, -1], "further_charges_may_be_stable": true, "transition_levels": [{"charges": "0/-1", "above_valence_band_eV": 1.41, "below_conduction_band_eV": 3.21, "kind": "hole localised at the defect"}], "formation_energy_with_fermi_level_at_valence_band_top_eV": {"+1": 2.4, "0": 1.6, "-1": 3.01}, "formation_energy_with_fermi_level_in_mid_gap_eV": 0.7, "growth_for_these_energies": {"favours_the_defect": "most", "chemical_potentials_from_elements_at_0_K_eV": {"Li": -3.12, "Ca": -6.26}, "in_equilibrium_with": ["O₂ gas at 1000 K and 1 bar", "solid GeO₂ from the Materials Project", "solid Li₄Ge₅O₁₂ from the Materials Project"]}, "unpaired_electrons": {"0": 1, "-1": 0}, "capture_of_a_carrier": {"charge_before": 0, "captures": "electron", "zero_phonon_line_eV": 3.21, "relaxation_energy_eV": 1.21, "mean_phonon_energy_meV": 61, "huang_rhys_factor": 19.6, "classical_barrier_to_nonradiative_capture_eV": 0.83, "emission_peak_if_radiative_eV": 2.0, "emission_width_at_300_K_eV": 0.7}}, "ground_state": {"method": "r²SCAN", "program": "our DFT code", "energy_above_hull_meV_per_atom": 0, "magnetic_order": "none"}, "notes_on_the_results": {"notes": ["Aligned by the mean electrostatic potential, HSE06's valence-band top lies 0.84 eV below r²SCAN's, and its conduction-band bottom 0.33 eV above r²SCAN's, whose gap is 3.46 eV with the supercell's settings. Unless it is said below, a deep level stays put while those edges move, so its depth changes by that edge's shift.", "At the level (0/−1) the hole is localised on a single O (one with 2 Ge and 1 Li neighbours). Its energy is taken from the orbital that it empties, in the distorted cell with that orbital filled, since r²SCAN would spread it out, and moves with the valence-band top from r²SCAN to HSE06. It isn't known whether the defect can turn positive, since no starting structure put a second hole into the first one's distortion.", "At a charge of −1, it has 5 O at 1.99 to 2.55 Å, where Ca had 7 O at 2.29 to 2.52 Å, and lies 0.6 Å off the site. At a charge of 0 the defect has the localised hole. 80% of its orbital is on one O. The O's 2 bonds to Ge, of 1.83 Å, lengthen by 0.11 Å, and its bond to Li, of 1.99 Å, lengthens by 0.20 Å.", "At a charge of 0 the defect can capture an electron from the conduction-band bottom, which frees 3.21 eV. The atoms then move, by 2.1 amu^½ Å in mass-weighted distance, and give 1.21 eV to phonons, so the emission peaks at 2.00 eV. Of that relaxation, 0.36 eV is the correction for the cell's size, mostly for the ions' polarisation beyond it. The motion and its forces are only those within the cell. By the forces that set off that motion, the phonons' mean energy is 61 meV, and so the Huang–Rhys factor is 20. That makes the band 0.64 eV wide at half its height in the cold, and 0.70 eV at 300 K. The two states' parabolas cross 0.83 eV up, which is the classical barrier to capture without light. Any error in HSE06's gap passes into these energies. Stiff modes rule the phonons' mean energy, so the Huang–Rhys factor is a lower bound. In our tests in GaN, this method's emission peaks were 0.15 to 0.9 eV too low.", "By this method a hole also traps itself in the perfect crystal, by 0.87 eV, so no more than the rest of its depth binds it to the defect.", "O₂ is taken as no richer than at 1000 K and 1 bar, and all else is at 0 K. With the Fermi level less than 1.61 eV below the conduction-band bottom its energy is below zero, so it would form until it had pushed the Fermi level back.", "Only the nearest neighbours are listed, so longer bonds may be left out. HSE06 often makes so wide a gap too narrow, by a few tenths of an eV or, in the widest, by over 2 eV, so levels may lie further from one edge or both than is given, and one just inside the true gap may be missed. The edges' error also passes into the formation energies of charged states, and of those with a shallow or localised carrier.", "Another form of this crystal is 2 meV per atom lower, so this one may be unstable to a distortion that this supercell can't hold."]}, "run_times": {"this_property": ["Our DFT code, r²SCAN single point (16 atoms, 60 k-points): 7 s on 4 vCPUs (AMD EPYC).", "Our DFT code, HSE06 single point with band energies (16 atoms, 36 k-points, bands at 1 k-point): 27 s on 16 vCPUs (AMD EPYC).", "Our DFT code, r²SCAN single point with band energies (16 atoms, 120 k-points, bands at 4 k-points): 8 s on 16 vCPUs (AMD EPYC).", "Our DFT code, r²SCAN DFPT Γ-point phonons, permittivity and Born charges with their ground state (16 atoms, 60 k-points, 60-point k-mesh for the density and further k-points of its own for the field's response): 38 s on 16 vCPUs (AMD EPYC).", "pydefect, finite-size charge corrections, 19 runs: 2 to 5 s each on 4 vCPUs (AMD EPYC), summing to 53 s.", "Its runs, timed or not, include those on the perfect crystal, and any on an element, but not those behind its hull of competing phases."]}}